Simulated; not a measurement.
{"formula": "AgCuSn2S4", "space_group": "Fmm2", "property": "orbital make-up of the electronic states", "method": {"name": "r²SCAN, with Löwdin's projections of the states", "program": "our DFT code", "known_error": "In our tests on 61 crystals, our DFT code and VASP agreed within 0.05 eV on a centre and 1 point on a share nine times in ten, but another choice of orbitals often changes a share by 10 to 60% of itself, and typically moves a centre by 0.1 eV, or by 0.3 for an early metal's d and 0.7 for a metal's p."}, "notes": ["Our DFT code projects the states on free atoms' orbitals, made orthogonal by Löwdin's method, and our own script averages over energy, so counts and shares are approximate.", "A shell's centre is the mean energy of the middle 80% of its filled states, over all its element's atoms, and its marks are the means around their 10% and 90% points. Its count includes its share of the bonds, so a formally empty shell has one too.", "Energies are from the Fermi level, and states are counted down to −12 eV, or −17 for Sn 5s, Sn 5p and S 3p. A shell may have gaps between its marks, so its centre is a mean and needn't be a level. Weight in a distant band can pull a mark far out, and the centre too.", "Densities of states are of both spins, and are converged to about 5%, except beside narrow peaks and in dips. Those at the Fermi level are averaged over about 0.1 eV, so beside a steep edge they take in its tail.", "The rest of the states lies in shells that aren't named, such as most elements' outer s, or in no orbital, as between the atoms. Most metals' empty p shells aren't projected on, so their neighbours' counts and shares take in part of that weight.", "These states are calculated without spin–orbit coupling, which would split Sn 5p."], "structure": {"cell": {"a": 7.88, "b": 9.483, "c": 9.771}, "sites": [["Ag", "4a", 0, 0, 0], ["Cu", "4a", 0, 0, 0.5015], ["Sn", "8b", 0.25, 0.25, 0.2376], ["S", "8c", 0, 0.2283, 0.4042], ["S", "8d", 0.2316, 0, 0.6457]], "relaxed_in": "r²SCAN", "starting_structure": "a calculated one from the Alexandria database"}, "values": {"filled_shells": {"Ag 4d": {"electrons_per_atom": 9.9, "centre_eV": -3.83, "lower_mark_eV": -5.0, "upper_mark_eV": -2.3}, "Cu 3d": {"electrons_per_atom": 9.7, "centre_eV": -1.93, "lower_mark_eV": -3.8, "upper_mark_eV": -0.9}, "Sn 5s": {"electrons_per_atom": 1.5, "centre_eV": -7.19, "lower_mark_eV": -13.0, "upper_mark_eV": -1.2}, "Sn 5p": {"electrons_per_atom": 1.9, "centre_eV": null, "lower_mark_eV": null, "upper_mark_eV": -1.3}, "S 3p": {"electrons_per_atom": 4.7, "centre_eV": -3.96, "lower_mark_eV": -6.5, "upper_mark_eV": -1.2}}, "states_at_the_fermi_level_per_eV_per_atom": 0.13, "mean_states_per_eV_per_atom_in_ranges_from_the_fermi_level": {"−1.5 to 0 eV": 0.62, "−0.3 to 0 eV": 0.18, "0 to 0.3 eV": 0.13, "0 to 1.5 eV": 0.17}, "shares_at_the_fermi_level_percent": {"S 3p": 43, "Sn 5s": 22, "Sn 5p": 17, "Cu 3d": 8, "Ag 4d": 1, "the rest": 8}, "states_at_the_fermi_level_per_eV_per_atom_of_its_element": {"Ag 4d": 0.012, "Cu 3d": 0.091, "Sn 5s": 0.12, "Sn 5p": 0.094, "S 3p": 0.12}}, "ground_state": {"method": "r²SCAN", "program": "our DFT code", "energy_above_hull_meV_per_atom": 104, "magnetic_order": "none"}, "notes_on_the_results": {"notes": ["Part of Sn 5p lies far down, among the s bands, which pull its lower mark down to −13.9 eV, and can pull its centre too, which comes out at −5.84 eV, so neither is given as a value.", "Within 1.5 eV of the Fermi level the density of states, per eV and atom and averaged over about 0.1 eV, is highest (1.07) at −1.40 eV. It stays above half of that from −2.33 to −0.58 eV, which reaches beyond those 1.5 eV. Within 1.5 eV of the Fermi level it is lowest (0.12) at +0.10 eV."]}, "run_times": {"this_property": ["Our DFT code, r²SCAN single point with density of states (8 atoms, 7×7×7 k-mesh, 14×14×14 k-mesh for the density of states): 42 s on 16 vCPUs (AMD EPYC)."]}}